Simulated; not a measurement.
{"formula": "YPtAu2", "space_group": "I4/mmm", "property": "Mössbauer parameters", "of": {"nucleus": "197Au"}, "method": {"name": "r²SCAN", "program": "dft", "known_error": "Those of linear gold(I) were 11 to 38% too small, and those of square-planar gold(III) up to 1.9 mm/s off, most of all where the measured one is near zero."}, "notes": ["Spin–orbit coupling is left out, which can move the gradients at and beside Pt and Au. In our tests it moved some heavy elements' by next to nothing, and Bi's in Bi₂Se₃ by over half."], "structure": {"cell": {"a": 4.113, "c": 8.874}, "sites": [["Y", "2a", 0, 0, 0], ["Pt", "2b", 0, 0, 0.5], ["Au", "4d", 0, 0.5, 0.25]], "relaxed_in": "r²SCAN", "starting_structure": "a calculated one from the Alexandria database"}, "values": {"sites": {"Au": {"isomer_shift_mm_per_s": null, "quadrupole_splitting_mm_per_s": -0.07, "Vzz_1e21_V_per_m2": -0.66, "asymmetry": 0, "Vzz_axis": "along c"}}}, "ground_state": {"method": "r²SCAN", "program": "dft", "energy_above_hull_meV_per_atom": 48, "magnetic_order": "none"}, "notes_on_the_results": {"notes": ["The parameters are for atoms at rest. Velocities are for the γ ray of 77.3 keV. The splitting has the sign of eQVzz, for the ground level's tabulated quadrupole moment Q of +547 mb (Stone, IAEA, INDC(NDS)-0833, 2021).", "At Au the isomer shift comes out as +2.12 mm/s.", "By Löwdin's projections in the DFT code, Au's d orbitals hold 9.65 electrons, and dxy + dx²−y² − (dxz + dyz)/2 − dz² is +0.01, with z along the axis of Vzz. These counts move charge from anions to cations, so they compare only between sites with like neighbours, and to about 0.03 electron. A positive imbalance makes Vzz more positive, but uneven p orbitals, which aren't counted, often outweigh it.", "The isomer shift is against a source in Pt, from the density at the nucleus by a straight line that is fitted to the measured shifts of 12 sites. It misses those by nearly a fifth of their range, so the shift isn't given as a value."]}, "run_times": {"this_property": ["r²SCAN single point with electric field gradients (4 atoms, 16,000 k-points): 2.4 min on 4 vCPUs (Intel Xeon).", "r²SCAN single point with electric field gradients on a coarser k-mesh as a check (4 atoms, 5,488 k-points): 67 s on 4 vCPUs (Intel Xeon).", "r²SCAN single point (4 atoms, 3,200 k-points): 23 s on 4 vCPUs (AMD EPYC).", "Together these used 16 vCPU-minutes."]}}